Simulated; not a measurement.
{"formula": "RbCr3O8", "space_group": "C2/m", "property": "dielectric response", "method": {"name": "r²SCAN+U (U = 1 eV on Cr) finite displacements for the vibrations and the Born charges, by forces and Berry phases, and HSE06 perturbation theory for the electronic permittivity, at 0 K, in its magnetic order and averaged over that order's domains", "program": "dft", "known_error": "In our tests of this method on magnetic insulators in which HSE06 gave a value, most of them with a U, the electronic permittivity was typically 5% from the measured one (12 crystals, whose mean errors reached 10%), and the static one typically 7% (15, many measured at room temperature, whose mean errors reached 21%)."}, "notes": ["Perturbation theory here doesn't take r²SCAN with spin, so the electronic permittivity is HSE06's, on the same structure.", "The indices and the reflectance, at normal incidence, hold well below the gap and above the vibrations, and the polarisability is by Clausius and Mossotti's relation. A single permittivity is a mean over directions, and the single index and the reflectance follow from the mean electronic permittivity. The principal indices are listed lowest first, and the birefringence is their spread.", "Tensors have x along a and y in the plane of a and b, and a Born tensor is that of the atom at its site's listed position, with a row for each direction of the field. An element's sites are numbered in the structure's order.", "The listed frequencies are harmonic, at Γ and transverse, with each degenerate set given once. Stability away from Γ wasn't calculated.", "The remaining notes are on the crystal's structure and ground state.", "In our tests on oxides, the gap in r²SCAN with a U missed measured ones by 0.5 eV on average, and was about as often too wide as too narrow.", "r²SCAN+U can choose the wrong magnetic order, or give one to a crystal that really has none."], "values": {"static_permittivity": 7.03, "electronic_permittivity": 3.54, "ionic_permittivity": 3.48, "refractive_index": 1.88, "principal_refractive_indices": [1.749, 1.906, 1.986], "birefringence": 0.237, "reflectance_below_the_gap": 0.094, "electronic_polarisability_Å3_per_formula_unit": 20.5, "static_permittivity_tensor": [[7.31, 0, 0.09], [0, 8.64, 0], [0.09, 0, 5.13]], "electronic_permittivity_tensor": [[3.63, 0, 0.03], [0, 3.94, 0], [0.03, 0, 3.06]], "born_charges_e": [{"site": "Rb", "mean": 1.37, "tensor": [[1.09, 0, 0.16], [0, 1.27, 0], [-0.11, 0, 1.74]]}, {"site": "Cr1", "mean": 3.89, "tensor": [[4.16, 0, -1.35], [0, 5.12, 0], [0.47, 0, 2.4]]}, {"site": "Cr2", "mean": 3.66, "tensor": [[3.74, 0, 0.52], [0, 4.29, 0], [-0.25, 0, 2.94]]}, {"site": "O1", "mean": -1.46, "tensor": [[-2.8, 0, -1.58], [0, -0.48, 0], [-1.06, 0, -1.09]]}, {"site": "O2", "mean": -1.19, "tensor": [[-0.68, 0, 0.52], [0, -0.51, 0], [0.78, 0, -2.38]]}, {"site": "O3", "mean": -1.82, "tensor": [[-1.45, -1.52, 0.56], [-1.49, -3.24, 0.82], [0.17, 0.48, -0.77]]}], "infrared_active_frequencies_cm-1": [56, 72, 109, 157, 159, 224, 283, 293, 352, 377, 387, 409, 453, 480, 829, 849, 925, 982], "permittivity_that_each_adds": [0.38, 0.33, 0.46, 0.0, 0.03, 0.02, 0.31, 0.56, 0.02, 0.04, 0.06, 0.11, 0.13, 0.09, 0.47, 0.26, 0.11, 0.1], "other_optical_frequencies_cm-1": [90, 120, 134, 159, 216, 279, 377, 395, 401, 435, 459, 850, 879, 945, 1031], "highest_polar_longitudinal_frequency_cm-1": 1039}, "structure": {"cell": {"a": 8.614, "b": 5.451, "c": 8.017, "beta": 95.83}, "sites": [["Rb", "2a", 0, 0, 0], ["Cr", "2c", 0, 0, 0.5], ["Cr", "4i", 0.3754, 0, 0.6953], ["O", "4i", 0.2248, 0, 0.5534], ["O", "4i", 0.323, 0, 0.8809], ["O", "8j", 0.0176, 0.2496, 0.3273]], "relaxed_in": "r²SCAN+U (U = 1 eV on Cr)", "starting_structure": "a calculated one from the Materials Project"}, "ground_state": {"method": "r²SCAN+U", "program": "dft", "energy_above_hull_meV_per_atom": 0, "magnetic_order": "antiferromagnetic"}, "notes_on_the_results": {"notes": ["Of the 3.48 that the ions add to the mean permittivity, 0.56 comes from the vibration at 293 cm⁻¹ (kinetic energy 59% Cr and 41% O), 0.47 from that at 829 cm⁻¹ (64% O and 36% Cr) and 0.46 from that at 109 cm⁻¹ (71% Rb, 18% O and 11% Cr). The lowest vibration that adds 0.1 or more is at 56 cm⁻¹ (76% Rb, 14% Cr and 10% O), and adds 0.38. The polar vibrations' mean frequency, weighted by what each adds and taken over inverse squares, is 121 cm⁻¹.", "The lowest optical vibration's kinetic energy is 76% Rb, 14% Cr and 10% O, and the highest one's 69% O and 31% Cr.", "The structure's symmetry forbids piezoelectricity.", "For comparison, the crystal was relaxed again and calculated wholly in PBEsol, with a U of 2.8 eV on Cr. Its volume there is 0.5% larger. Its gap on the k-mesh is then 1.77 eV. That gives a mean electronic permittivity of 4.24 and a static one of 8.00, with the lowest vibration at 52 cm⁻¹. That relaxation, and any run in PBEsol with phonons or Berry phases, count in this record's times, but not in its values."]}, "run_times": {"this_property": ["r²SCAN+U finite-difference Γ-point phonons with their ground state (24 atoms, 48 k-points, spin-polarised): 8.1 min on 16 vCPUs (AMD EPYC).", "r²SCAN+U single point with Berry-phase polarisation, 37 runs (24 atoms, 96 k-points, spin-polarised): 14 to 54 s each on 16 vCPUs, summing to 26 min.", "HSE06 single point (24 atoms, 12 k-points, spin-polarised): 25 s on 16 vCPUs (AMD EPYC).", "HSE06 DFPT permittivity and Born charges with their ground state (24 atoms, 12 k-points, further k-points of its own for the field's response, spin-polarised): 3.7 min on 32 vCPUs (AMD EPYC).", "PBEsol+U single point, 2 runs (24 atoms, spin-polarised): 8 s (32 k-points) and 14 s (112 k-points) on 16 vCPUs (AMD EPYC).", "PBEsol+U relaxation (24 atoms, 32 k-points, spin-polarised, 7 steps): 23 s on 16 vCPUs (AMD EPYC).", "PBEsol+U single point with band energies, 2 runs (24 atoms, 112 k-points, spin-polarised): 36 s (bands at 75 k-points) and 37 s (bands at 107 k-points) on 16 vCPUs (AMD EPYC).", "PBEsol+U DFPT Γ-point phonons, permittivity and Born charges with their ground state (24 atoms, 48 k-points, further k-points of its own for the field's response, spin-polarised): 2.1 min on 16 vCPUs (AMD EPYC).", "Together these used 12 vCPU-hours."]}}